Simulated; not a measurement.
{"formula": "La5Sn", "space_group": "Cmmm", "property": "electric field gradients and quadrupole couplings", "method": {"name": "r²SCAN", "program": "dft", "known_error": "In our tests on 74 crystals, none a known magnet or with a U, 83 quadrupole couplings lay typically 10% from the measured ones, but small ones can be far off, and in four salts with nearly degenerate d orbitals Fe's Mössbauer splittings were mostly 1.6 to 3 times too large."}, "notes": ["The gradients are for atoms at rest. Vzz is the tensor's principal value of largest size. A coupling is the size of eQVzz/h, for the isotope's tabulated quadrupole moment Q (Stone, IAEA, INDC(NDS)-0833, 2021). A site's number counts its element's sites in the structure's order.", "Spin–orbit coupling is left out, which can move the gradients at and beside Sn. In our tests it moved some heavy elements' by next to nothing, and Bi's in Bi₂Se₃ by over half.", "The gradients are those of the magnetic state, whose order, uneven filling of the orbitals or slight distortion can give a site a gradient or an asymmetry that the structure's symmetry forbids. Where it makes a site's atoms differ, the largest is given. An NQR line leaves out the hyperfine field of that order, which would split it."], "caution": "Some of these results are doubtful; see the notes after them.", "values": {"sites": {"La1": {"Vzz_1e21_V_per_m2": 16.9, "asymmetry": 0.14, "Vzz_axis": "along b", "isotope": "139La", "quadrupole_coupling_size_MHz": 83.9, "highest_NQR_line_MHz": 18.0}, "La2": {"Vzz_1e21_V_per_m2": 10.4, "asymmetry": 0.91, "Vzz_axis": "along a", "isotope": "139La", "quadrupole_coupling_size_MHz": 51.9, "highest_NQR_line_MHz": 10.1}, "La3": {"Vzz_1e21_V_per_m2": -7.54, "asymmetry": 0.89, "Vzz_axis": "along b", "isotope": "139La", "quadrupole_coupling_size_MHz": 37.6, "highest_NQR_line_MHz": 7.37}, "Sn": {"Vzz_1e21_V_per_m2": 6.17, "asymmetry": 0.48}}}, "structure": {"cell": {"a": 5.014, "b": 16.289, "c": 5.013}, "sites": [["La", "2a", 0, 0, 0], ["La", "4i", 0, 0.3452, 0], ["La", "4j", 0, 0.1606, 0.5], ["Sn", "2c", 0.5, 0, 0.5]], "relaxed_in": "r²SCAN", "starting_structure": "a calculated one from the Alexandria database"}, "ground_state": {"method": "r²SCAN", "program": "dft", "energy_above_hull_meV_per_atom": 44, "magnetic_order": "ferromagnetic", "kind_of_order_is_decided_in_this_method": false}, "notes_on_the_results": {"notes": ["At Sn, a coarser mesh of k-points may change the gradient by up to a quarter, or by 0.04 × 10²¹ V/m² where it is small.", "Where the asymmetry is near 1, Vzz's sign and axis say little.", "The remaining notes are on the crystal's structure and ground state.", "The magnetic order is undecided, since the lowest states are too close to rank with confidence. DFT often gives a metal weak moments that the real one lacks, so this one's may not be real."]}, "run_times": {"this_property": ["r²SCAN single point with electric field gradients, 2 runs (6 atoms, spin-polarised): 57 s (972 k-points) and 82 s (1,944 k-points) on 16 vCPUs (AMD EPYC)."]}}